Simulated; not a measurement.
{"formula": "PdTeO3", "space_group": "P2_1/m", "property": "large polarons", "method": {"name": "r²SCAN+rVV10, by Fröhlich's model and Feynman's solution of it, from the band masses, the Born charges and the vibrations at Γ, with the response to a field in r²SCAN", "program": "dft", "known_error": "In our tests on six simple semiconductors and halides, the electrons' coupling lay within 20% of the value that follows from measurements in five (listed by Devreese, arXiv:cond-mat/0004497) and was half of it in CuCl (whose measured phonon we took from memory), and holes, edges of d or f bands and compounds of Pb, Bi or Po weren't tested."}, "notes": ["Spin–orbit coupling is left out. Where an edge is made of the levels of Te, other than s levels, it can change that carrier's mass severalfold, and the other values change with the mass.", "Masses are in electron masses, at the polar phonons' energy from each band edge, and α is the Fröhlich coupling. The model leaves out short-range forces, which can trap a carrier whatever its α.", "Here k is in the reciprocal vectors of the cell that is given."], "caution": "Some of these results are doubtful; see the notes after them.", "structure": {"cell": {"a": 3.885, "b": 6.245, "c": 6.396, "beta": 102.86}, "sites": [["Pd", "2a", 0, 0, 0], ["Te", "2e", 0.3561, 0.25, 0.6421], ["O", "2e", 0.2891, 0.25, 0.937], ["O", "4f", 0.3132, 0.5241, 0.2965]], "relaxed_in": "r²SCAN+rVV10", "starting_structure": "a calculated one from the Alexandria database"}, "values": {"electron_frohlich_coupling": 1.04, "electron_polaron_binding_meV": 48, "electron_polaron_mass_m_e": 0.81, "hole_frohlich_coupling": 1.59, "hole_polaron_binding_meV": 77, "hole_polaron_mass_m_e": 2.2, "mean_longitudinal_polar_phonon_meV": 46}, "ground_state": {"method": "r²SCAN+rVV10", "program": "dft", "energy_above_hull_meV_per_atom": 70, "magnetic_order": "none"}, "notes_on_the_results": {"notes": ["ε∞ is 5.87 and ε₀ is 9.54, and 1/ε∞ − 1/ε₀, as a mean over directions, is 0.0653. The longitudinal polar modes that screen most lie between 12 and 88 meV. One mean stands for them only roughly.", "Electrons, at Γ: the conductivity mass is 0.65, and α uses ⟨√m⟩² = 0.75. Summed over the polar modes, α is 1.04, and with a mean phonon of 45 meV the length √(ħ/2mω) is 10.6 Å. The polaron is bound by 47.6 meV, and its mass is 0.81. With the band's anisotropy, the coupling is taken to add to the polaron's mass as α = 1.21 would in a round band. By direction and band, the masses run from about 0.35 to 2.2 or more, so one mass stands for them only roughly.", "Holes, at the zone-boundary point k = (0.5, 0, 0): the conductivity mass is 1.6, and α uses ⟨√m⟩² = 1.8. Summed over the polar modes, α is 1.59, and with a mean phonon of 48 meV the length √(ħ/2mω) is 6.7 Å. The polaron is bound by 77.4 meV, and its mass is 2.2. With the band's anisotropy, the coupling is taken to add to the polaron's mass as α = 1.91 would in a round band. By direction and band, the masses run from about 0.80 to 4.2 or more, so one mass stands for them only roughly.", "With so narrow a calculated gap, ε∞ and a light band's mass can be far off, and the polarons' values with them.", "The remaining notes are on the crystal's structure and ground state.", "Learned potentials relaxed some other structures of this formula and put them higher, and DFT didn't calculate them, so one may still be lower.", "In our tests on compounds of Rh, Ir, Pd, Pt or Au with oxygen or a halogen, so narrow a gap in r²SCAN+rVV10 was typically 45 to 65% narrower than HSE06's, which may itself be too wide."]}, "run_times": {"this_property": ["r²SCAN+rVV10 finite-difference Γ-point phonons with their ground state (10 atoms, 144 k-points): 61 s on 16 vCPUs (Intel Xeon).", "r²SCAN DFPT permittivity and Born charges with their ground state (10 atoms, 144 k-points, further k-points of its own for the field's response): 42 s on 16 vCPUs (Intel Xeon).", "r²SCAN+rVV10 single point with band energies, 2 runs (10 atoms, 144 k-points, bands at 98 k-points): 10 to 19 s each on 16 vCPUs (Intel Xeon).", "Together these used 35 vCPU-minutes."]}}